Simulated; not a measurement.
{"formula": "K2Cr2PuS6", "space_group": "C2/m", "property": "Bader charges", "method": {"name": "r²SCAN, with Bader's analysis of the density", "program": "our DFT code", "known_error": "In our tests on over 100 crystals, our DFT code's and VASP's mean charges of an element differed by 0.01 e in the median, and by about 0.3 e at most, in perchlorates, where our DFT code's match a calculation with all the electrons."}, "notes": ["A Bader charge is not an oxidation state: in a salt it's usually smaller, and in an alloy it also counts how the atoms share the space.", "Our own script averages the atoms' charges, and gives any maximum of the density on a bond between two like atoms of a non-metal or metalloid to those atoms.", "The values leave out spin–orbit coupling.", "The remaining notes are on the crystal's structure and ground state.", "A partly filled 5f shell has several states in r²SCAN, and a calculation can end in one that is up to 0.1 eV per atom above the lowest, with another gap and another ranking of the magnetic orders.", "r²SCAN puts the filled 5f levels of plutonium too high and the empty ones too low, so the real gap may be much wider than r²SCAN's.", "r²SCAN can choose the wrong magnetic order, or give one to a crystal that really has none."], "caution": "The crystal's structure or ground state is in some doubt; see the notes after the results.", "values": {"mean_charges_e": {"K": 0.82, "Cr": 1.42, "Pu": 1.91, "S": -1.06}, "mean_basin_volumes_Å3": {"K": 21.7, "Cr": 10.0, "Pu": 18.7, "S": 28.7}}, "structure": {"cell": {"a": 6.267, "b": 11.203, "c": 7.739, "beta": 105.43}, "sites": [["K", "4g", 0, 0.1616, 0], ["Cr", "4h", 0, 0.3344, 0.5], ["Pu", "2c", 0, 0, 0.5], ["S", "4i", 0.3039, 0, 0.3128], ["S", "8j", 0.2357, 0.1821, 0.6807]], "relaxed_in": "r²SCAN", "starting_structure": "a calculated one from the Alexandria database"}, "ground_state": {"method": "r²SCAN", "program": "our DFT code", "energy_above_hull_meV_per_atom": 10, "magnetic_order": "ferromagnetic", "kind_of_order_is_decided_in_this_method": false}, "notes_on_the_results": {"notes": ["The basins leave out 3% of the cell, where the density is under 0.001 electrons per bohr³.", "The remaining notes are on the crystal's structure and ground state.", "The ground state's moments on plutonium are the spins alone, without the orbital moments that spin–orbit coupling brings. The real moments on plutonium, and their order, may be quite different, or they may vanish.", "The magnetic order is undecided, since the lowest states are too close to rank with confidence."]}, "run_times": {"this_property": ["Our DFT code, r²SCAN single point with Bader charges (11 atoms, 160 k-points, spin-polarised): 67 s on 16 vCPUs (Intel Xeon)."]}}